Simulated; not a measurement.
{"formula": "CuC2S2O6F6", "space_group": "P-1", "property": "altermagnetism and spin splitting", "method": {"name": "r²SCAN+rVV10", "program": "dft", "known_error": "Its classing of a given order agreed with a second analysis for all 137 antiferromagnets in our tests, so it is as sure as the calculated order and structure."}, "notes": ["In the calculated order, spins are opposed in all of the Cu–Cu pairs at 4.72 Å and in none at 4.87 Å. The real crystal's pattern can be another.", "The remaining notes are on the crystal's structure and ground state.", "r²SCAN binds monovalent Cu in oxides too weakly against divalent Cu and the metal, by about 0.1 eV for each Cu atom in our test against measurement. So it makes Cu₂O unstable against CuO and Cu, though the real one is stable.", "Without a U, the gap in r²SCAN+rVV10 of a compound with moments on an open d shell can be several times too narrow.", "r²SCAN+rVV10 can choose the wrong magnetic order, or give one to a crystal that really has none."], "structure": {"cell": {"a": 4.723, "b": 4.868, "c": 10.525, "alpha": 87.84, "beta": 77.39, "gamma": 61.93}, "sites": [["Cu", "1a", 0, 0, 0], ["C", "2i", 0.4438, 0.7936, 0.336], ["S", "2i", 0.4492, 0.2722, 0.8437], ["O", "2i", 0.1393, 0.2574, 0.8815], ["O", "2i", 0.2747, 0.994, 0.1171], ["O", "2i", 0.4189, 0.5745, 0.869], ["F", "2i", 0.1607, 0.7896, 0.3825], ["F", "2i", 0.3194, 0.4334, 0.6162], ["F", "2i", 0.4133, 0.0675, 0.3706]], "relaxed_in": "r²SCAN+rVV10", "starting_structure": "a measured one from the Crystallography Open Database"}, "values": {"is_altermagnet": false, "largest_spin_moment_within_a_sphere_μB": 0.74}, "ground_state": {"method": "r²SCAN+rVV10", "program": "dft", "energy_above_hull_meV_per_atom": 128, "magnetic_order": "antiferromagnetic"}, "notes_on_the_results": {"notes": ["It isn't an altermagnet, since a translation takes one spin's atoms to the other's, which makes the two spins' bands the same at every k-point. None of the orders that were searched is one.", "The remaining notes are on the crystal's structure and ground state.", "Its volume ends 6% smaller than in the measured structure from which it began. The calculation leaves out thermal and zero-point expansion."]}}